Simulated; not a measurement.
{"formula": "BaZnMnF6", "space_group": "P312", "property": "effective masses", "method": {"name": "r²SCAN+U without spin–orbit coupling or phonons, as the bare bands' conductivity masses, averaged over each edge's carriers at 300 K", "program": "The DFT code and BoltzTraP2 26.3.1"}, "notes": ["A carrier's mass is the harmonic mean over directions.", "The distance to the next band is the least at one k-point, among the states within 0.1 eV of the edge.", "A density-of-states mass is that of one band with both spins which would hold as many carriers.", "The moments are held in their order, which a real crystal may have lost at 300 K. Another order, even of nearly the same energy, can halve or double a heavy mass.", "Values are capped at 50 mₑ. A heavier mass is only rough, and the interpolation's noise can make it far too light.", "These masses can depend strongly on the U, and with the same U two codes differed by a quarter in one of our tests. Real carriers in such a crystal may hop as small polarons, which are left out.", "Coordinates of k are in the reciprocal axes of the conventional cell.", "The remaining notes are on the crystal's structure and ground state.", "In our tests on five chlorides and bromides, the gap in r²SCAN with a U was up to 1.5 eV too narrow. We have tested no fluoride, whose gap may be several eV too narrow.", "r²SCAN+U can choose the wrong magnetic order, or give one to a crystal that really has none."], "caution": "Some of these results are doubtful; see the notes after them.", "values": {"electron_mass_mₑ": 0.54, "electron_masses_by_direction_mₑ": {"in the ab plane": 0.53, "along c": 0.57}, "electron_density_of_states_mass_mₑ": 0.34, "effective_density_of_conduction_states_at_300_K_per_cm3": 4.9e+18, "conduction_bottom_at": "Γ", "distance_to_the_next_conduction_band_of_its_spin_eV": 2.64, "distance_to_the_conduction_bottom_of_the_other_spin_eV": 0.28, "hole_mass_mₑ": 34, "hole_masses_by_direction_mₑ": {"in the ab plane": 28, "along c": "over 50"}, "hole_density_of_states_mass_mₑ": 16, "effective_density_of_valence_states_at_300_K_per_cm3": 1.6e+21, "valence_top_at": "near k = (0.66, −0.32, 0.12)", "distance_to_the_next_valence_band_of_its_spin_eV": 0.0, "distance_to_the_valence_top_of_the_other_spin_eV": 2.08}, "structure": {"cell": {"a": 5.486, "c": 5.552}, "sites": [["Ba", "1a", 0, 0, 0], ["Zn", "1d", "1/3", "2/3", 0.5], ["Mn", "1f", "2/3", "1/3", 0.5], ["F", "6l", 0.0111, 0.3799, 0.293]], "relaxed_in": "r²SCAN+U (U = 1.7 eV on Mn)", "starting_structure": "a calculated one from the Alexandria database"}, "ground_state": {"method": "r²SCAN+U", "program": "dft", "energy_above_hull_meV_per_atom": 29, "magnetic_order": "ferromagnetic", "kind_of_order_is_decided_in_this_method": false}, "notes_on_the_results": {"notes": ["Holes, whose edge lies at a point near k = (0.66, −0.32, 0.12): 27.9 mₑ in the ab plane and 65 along c, with a harmonic mean of 34.4. Their density-of-states mass, that of one band with both spins which would hold as many carriers as all their valleys do, is 16.0 mₑ. At the edge's own wavevector, the next band of its spin lies 0.18 eV lower. Among the states within 0.1 eV of the edge, that vertical distance falls to zero. The other spin's edge lies about 2.08 eV lower.", "The remaining notes are on the crystal's structure and ground state.", "The magnetic order is undecided, since the lowest states are too close to rank with confidence.", "The gap depends on the order: in r²SCAN+U and on the same k-points, another state, with opposed spins and no net moment, has a gap that is 0.14 eV wider."], "on_the_method": {"known_error": "We have no test on magnets or on bands as narrow as its holes', whose masses depend strongly on the functional and the U, and whose real carriers often hop as small polarons."}}, "run_times": {"this_property": ["r²SCAN+U single point with band energies, 5 runs (9 atoms, 392 k-points, spin-polarised): from 17 s (bands at 37 k-points) to 42 s (bands at 66 k-points) on 16 vCPUs, summing to 2.2 min.", "r²SCAN+U single point with band energies (9 atoms, 392 k-points, bands at 1 k-point, spin-polarised): 38 s on 4 vCPUs (AMD EPYC).", "BoltzTraP2, band interpolation and Boltzmann transport (9 atoms, 4 bands, 128 irreducible k-points): 5 s on 4 vCPUs (Intel Xeon).", "Together these used 38 vCPU-minutes."]}}